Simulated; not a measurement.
{"formula": "PuAm6O12", "space_group": "R-3", "property": "band gap", "method": {"name": "HSE06, without phonons or spin–orbit coupling", "program": "dft"}, "notes": ["HSE06 exaggerates a metal's splitting of the spins, and can make a half-metal of one that really has no such gap, or no moments.", "The calculation keeps the crystal's symmetry, so it could miss a gap that needs orbitals or charges to order, or atoms to pair.", "The remaining notes are on the crystal's structure and ground state.", "Nearly all the compounds of Am from which the hull is built are copies of like elements' compounds, so a missing competing phase is likelier than usual.", "A partly filled 5f shell has several states in r²SCAN, and a calculation can end in one that is up to 0.1 eV per atom above the lowest, with another gap and another ranking of the magnetic orders. In our tests against measurement, r²SCAN bound trivalent americium too weakly, by about 0.8 eV for each Am atom, and tetravalent by 0.4. So it can make americium divalent where it really isn't.", "The ground state's moments on plutonium and americium are the spins alone, without the orbital moments that spin–orbit coupling brings. The real moments on plutonium and americium, and their order, may be quite different, or they may vanish.", "r²SCAN can give a metal moments that are too large, or that the real one lacks, and can choose the wrong order."], "caution": "Some of these results are doubtful; see the notes after them.", "values": {"band_gap_eV": 0.0, "gap_of_one_spin_eV": 5.34}, "structure": {"cell": {"a": 10.142, "c": 9.605}, "sites": [["Pu", "3a", 0, 0, 0], ["Am", "18f", 0.0465, 0.2558, 0.6526], ["O", "18f", 0.0326, 0.2237, 0.3999], ["O", "18f", 0.0412, 0.2059, 0.892]], "relaxed_in": "r²SCAN", "starting_structure": "a guess, made by putting other elements into another crystal's structure, with its cell estimated from like compounds, by learned potentials and a fit to DFT's volumes"}, "ground_state": {"method": "r²SCAN", "program": "dft", "energy_above_hull_meV_per_atom": 0, "band_gap_eV": 0.0, "band_gap_with_spin_orbit_eV": 0.0, "magnetic_order": "ferromagnetic"}, "notes_on_the_results": {"notes": ["It is a half-metal in HSE06: the minority spin has a gap of 5.34 eV, with the Fermi level about 2.2 eV above the gap's lower edge.", "In r²SCAN it is a half-metal too.", "The remaining notes are on the crystal's structure and ground state.", "r²SCAN puts the filled 5f levels of plutonium and americium too high and the empty ones too low, which can close a gap, and then makes its magnetic order unreliable. Such salts are usually insulators, so the real crystal may well have a gap.", "Spin–orbit coupling takes the ground state's density of states at the Fermi level from 0.55 to 0.73 per eV per atom. So large a change may come from a sharp peak, and is then unreliable."], "on_the_method": {"known_error": "In our tests HSE06 and r²SCAN disagreed on which magnets are half-metals, as on Co₂MnSi and Co₂FeSi, and we have no test of one spin's gap against measurement."}}, "run_times": {"this_property": ["HSE06 single point with band energies, 2 runs (19 atoms, 54 k-points, bands at 13 k-points, spin-polarised): 15 to 18 min each on 16 vCPUs (Intel Xeon).", "PBEsol+U single point, 3 runs (19 atoms, 3×3×3 k-mesh, spin-polarised): 38 to 81 s each on 4 vCPUs (Intel Xeon), summing to 2.7 min.", "PBEsol+U search for the lowest filling of the orbitals (19 atoms, 3×3×3 k-mesh, spin-polarised, light settings): 7.9 min on 16 vCPUs (Intel Xeon).", "HSE06 single point with band energies, with its SCF unconverged, 2 runs (19 atoms, 54 k-points, bands at 13 k-points, spin-polarised): 8.0 to 14 min each on 16 vCPUs (Intel Xeon).", "Together these used 17 vCPU-hours."]}}